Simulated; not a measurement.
{"formula": "SrNpZrO6", "space_group": "P-31c", "property": "magnetic ground state among collinear orders", "method": {"name": "r²SCAN+U (U = 1 eV on Np)", "program": "dft", "known_error": "Our tests don't give its error for the magnetic order of a compound of Np or Pu, and it can choose the wrong order, or give one to a crystal that really has none."}, "notes": ["The moments are spins alone, and a site's is that within a sphere whose radius is about 0.4 of its atom's shortest bond.", "The values with spin–orbit coupling rest on a further run, with no atom moved and the spins started along c. All the others leave it out. A small change in an actinide's spin doesn't show that the coupling matters little.", "The moments on neptunium are the spins alone, without the orbital moment, which opposes the spin and is usually as large or larger. The real moments on neptunium, and their order, may be quite different, or they may vanish.", "With spin–orbit coupling a gap in r²SCAN+U is usually too narrow, so it needn't be nearer the real one than the gap without."], "caution": "Some of these results are doubtful; see the notes after them.", "structure": {"cell": {"a": 5.635, "c": 10.292}, "sites": [["Sr", "2b", 0, 0, 0], ["Np", "2c", "1/3", "2/3", 0.25], ["Zr", "2d", "2/3", "1/3", 0.25], ["O", "12i", 0.0052, 0.3733, 0.1446]], "relaxed_in": "r²SCAN+U (U = 1 eV on Np)", "starting_structure": "a calculated one from the Alexandria database"}, "values": {"magnetic_order": "ferromagnetic", "kind_of_order_is_decided_in_this_method": false, "net_moment_μB_per_formula_unit": 1.0, "magnetisation_T": 0.082, "site_moments_μB": {"Np": 1.05, "O": -0.05}, "with_spin_orbit": {"sizes_of_spin_moments_μB": {"Np": 0.96}, "net_spin_moment_μB_per_formula_unit": 0.94}, "without_it_on_the_same_k_points": {"sizes_of_spin_moments_μB": {"Np": 1.05}, "net_spin_moment_μB_per_formula_unit": 1.0}, "list_of_orders": [{"order": "parallel spins", "energy_meV_per_magnetic_atom": 0}, {"order": "spins opposed in 2/3 of the Np–Np pairs at 5.63 Å and 1/3 at 6.09 Å", "energy_meV_per_magnetic_atom": 0.0}, {"order": "spins opposed in none of the Np–Np pairs at 5.63 Å and half at 6.09 Å", "energy_meV_per_magnetic_atom": 0.1}, {"order": "spins opposed in 2/3 of the Np–Np pairs at 5.63 Å and half at 6.09 Å", "energy_meV_per_magnetic_atom": 0.1}]}, "ground_state": {"method": "r²SCAN+U", "program": "dft", "energy_above_hull_meV_per_atom": 86}, "notes_on_the_results": {"notes": ["By their coarse meshes of k-points, the list's energies can be several meV off.", "The lowest orders that were compared lie within 1 meV per magnetic atom of each other, so in this method the crystal would order only below about 10 K, if at all, unless other pairs of spins couple more strongly.", "The magnetic order is undecided, since the lowest states are too close to rank with confidence. One of them has opposed spins and no net moment, and the values are for another.", "This is the lowest state found from seven collinear starts. The list's distances and energies, per Np, are from rougher runs with fewer k-points, on the structure relaxed from parallel spins. The gap depends on the order: in r²SCAN+U and on the same k-points, another state, with opposed spins and no net moment, has a gap that is 0.09 eV wider. The list leaves out further states, from +0.1 up.", "The electrons with a U may settle in several states, and this is the lowest that a search found in this cell."]}}